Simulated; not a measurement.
{"formula": "CaY4Zn5", "space_group": "P4/mmm", "property": "electric field gradients and quadrupole couplings", "method": {"name": "r²SCAN", "program": "dft", "known_error": "In our tests on 74 crystals, 83 quadrupole couplings of various elements lay typically 10% from the measured ones, and within 25% four times in five, though small ones can be far off."}, "notes": ["The gradients are for atoms at rest. Vzz is the tensor's principal value of largest size. A coupling is the size of eQVzz/h, for the isotope's tabulated quadrupole moment Q (Stone, IAEA, INDC(NDS)-0833, 2021). A site's number counts its element's sites in the structure's order."], "caution": "Some of these results are doubtful; see the notes after them.", "values": {"sites": {"Ca": {"Vzz_1e21_V_per_m2": -1.41, "asymmetry": 0.0, "isotope": "43Ca", "quadrupole_coupling_size_MHz": 1.39, "highest_NQR_line_MHz": 0.299}, "Y1": {"Vzz_1e21_V_per_m2": 1.53, "asymmetry": 0.0}, "Y2": {"Vzz_1e21_V_per_m2": 0.22, "asymmetry": 0.0}, "Zn1": {"Vzz_1e21_V_per_m2": 0.14, "asymmetry": 0.0, "Vzz_axis": "along c", "isotope": "67Zn", "quadrupole_coupling_size_MHz": 0.421, "highest_NQR_line_MHz": 0.126}, "Zn2": {"Vzz_1e21_V_per_m2": 0.02}, "Zn3": {"Vzz_1e21_V_per_m2": 0.14, "asymmetry": 0.0, "Vzz_axis": "along c (towards a neighbouring Zn)", "isotope": "67Zn", "quadrupole_coupling_size_MHz": 0.41, "highest_NQR_line_MHz": 0.123}}}, "structure": {"cell": {"a": 3.579, "c": 17.929}, "sites": [["Ca", "1a", 0, 0, 0], ["Y", "2g", 0, 0, 0.2031], ["Y", "2g", 0, 0, 0.401], ["Zn", "1d", 0.5, 0.5, 0.5], ["Zn", "2h", 0.5, 0.5, 0.109], ["Zn", "2h", 0.5, 0.5, 0.3017]], "relaxed_in": "r²SCAN", "starting_structure": "a calculated one, made by putting other elements into a structure from the Materials Project or the Crystallography Open Database and relaxing it with the learned potential PET-OMat"}, "ground_state": {"method": "r²SCAN", "program": "dft", "energy_above_hull_meV_per_atom": 7, "magnetic_order": "none"}, "notes_on_the_results": {"notes": ["At Zn1, a coarser mesh of k-points changes the gradient by 20%.", "At Zn3, a coarser mesh of k-points changes the gradient by 10%.", "At Ca, Y1 and Y2, a coarser mesh of k-points may change the gradient by up to a quarter, or by 0.04 × 10²¹ V/m² where it is small.", "At Zn2 the asymmetry comes out as 0.00, with Vzz along c, and 67Zn's coupling and highest NQR line as 0.068 and 0.02 MHz. Only Vzz is given as a value, and it shows only that the gradient is near zero, since in a metal so small a one may be mostly the k-mesh's noise."]}, "run_times": {"this_property": ["r²SCAN single point with electric field gradients (10 atoms, 1,734 k-points): 33 s on 16 vCPUs (Intel Xeon).", "r²SCAN single point with electric field gradients (10 atoms, 800 k-points): 36 s on 4 vCPUs (AMD EPYC).", "Together these used 11 vCPU-minutes."]}}